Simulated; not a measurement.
{"formula": "AgIn(BF4)2", "space_group": "P-3", "property": "dielectric response", "method": {"name": "r²SCAN perturbation theory, at 0 K", "program": "dft"}, "notes": ["The indices and the reflectance, at normal incidence, hold well below the gap and above the vibrations, and the polarisability is by Clausius and Mossotti's relation. A single permittivity is a mean over directions, and the single index and the reflectance follow from the mean electronic permittivity. The principal indices are listed lowest first, and the birefringence is their spread.", "Tensors have x along a and y in the plane of a and b, and a Born tensor is that of the atom at its site's listed position, with a row for each direction of the field. An element's sites are numbered in the structure's order.", "The listed frequencies are harmonic, at Γ and transverse, with each degenerate set given once, and a negative one is imaginary. Stability away from Γ wasn't calculated.", "The remaining notes are on the crystal's structure and ground state.", "r²SCAN puts Cu's and Ag's filled d levels too high, so such a compound's gap is typically 1 to 2 eV too narrow, and can close."], "caution": "Some of these results are doubtful; see the notes after them.", "structure": {"cell": {"a": 5.005, "c": 8.287}, "sites": [["Ag", "1a", 0, 0, 0], ["In", "1b", 0, 0, 0.5], ["B", "2d", "1/3", "2/3", 0.2515], ["F", "2d", "1/3", "2/3", 0.422], ["F", "6g", 0.0707, 0.3995, 0.1975]], "relaxed_in": "r²SCAN", "starting_structure": "a calculated one from the Alexandria database"}, "values": {"static_permittivity": null, "electronic_permittivity": 2.24, "ionic_permittivity": null, "refractive_index": 1.5, "principal_refractive_indices": [1.494, 1.494, 1.505], "birefringence": 0.011, "reflectance_below_the_gap": 0.04, "electronic_polarisability_Å3_per_formula_unit": 12.6, "static_permittivity_tensor": null, "electronic_permittivity_tensor": [[2.23, 0, 0], [0, 2.23, 0], [0, 0, 2.26]], "born_charges_e": [{"site": "Ag", "mean": 1.4, "tensor": [[1.23, 0.06, 0], [-0.06, 1.23, 0], [0, 0, 1.73]]}, {"site": "In", "mean": 1.76, "tensor": [[1.88, 0.02, 0], [-0.02, 1.88, 0], [0, 0, 1.52]]}, {"site": "B", "mean": 2.37, "tensor": [[2.45, -0.25, 0], [0.25, 2.45, 0], [0, 0, 2.23]]}, {"site": "F1", "mean": -1.07, "tensor": [[-1.0, 0.02, 0], [-0.02, -1.0, 0], [0, 0, -1.2]]}, {"site": "F2", "mean": -0.96, "tensor": [[-0.65, -0.12, -0.11], [-0.25, -1.36, -0.25], [-0.1, -0.22, -0.88]]}], "infrared_active_frequencies_cm-1": [-25, 30, 34, 68, 106, 169, 347, 507, 521, 769, 1008, 1037], "permittivity_that_each_adds": null, "other_optical_frequencies_cm-1": [41, 70, 94, 157, 349, 511, 519, 769, 1036, 1084], "highest_polar_longitudinal_frequency_cm-1": 1123}, "ground_state": {"method": "r²SCAN", "program": "dft", "energy_above_hull_meV_per_atom": 48, "magnetic_order": "none"}, "notes_on_the_results": {"notes": ["The static permittivity is too unsure to count as a result. A polar vibration, at 25i cm⁻¹, is too near zero to tell whether the crystal would distort, since for such a vibration a real frequency under 28 cm⁻¹ can't be told from an imaginary one. From the electrons and the real vibrations alone, the static permittivity would be 12.2 in the plane of a and b and 16.3 along c, with a mean of 13.6. That leaves out a polar vibration that came out imaginary or at zero, so a real crystal's value may be far higher for a field along that vibration's dipole.", "The lowest optical vibration's kinetic energy is 81% F and 16% Ag, and the highest one's 80% B and 20% F.", "By site, the lowest vibration's kinetic energy is 57% F2, 24% F1 and 16% Ag.", "The structure's symmetry forbids piezoelectricity."], "on_the_method": {"known_error": "In our tests against measurements, in r²SCAN, electronic permittivities under 5, in transition metals' compounds, were typically 10% off (4 crystals)."}}, "run_times": {"this_property": ["r²SCAN DFPT Γ-point phonons, permittivity and Born charges with their ground state (12 atoms, 75 k-points, further k-points of its own for the field's response): 27 s on 16 vCPUs (Intel Xeon)."]}}